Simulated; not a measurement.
{"formula": "NaYTiO4", "space_group": "Pbcm", "property": "refractive index and optical absorption", "method": {"name": "r²SCAN by independent particles, moved to HSE06's gap, without excitons, local fields, phonons or spin–orbit coupling", "program": "dft", "known_error": "In our tests on 54 crystals with direct gaps over 1.2 eV, it missed the refractive index measured below the gap by 3% on average, while Abbe numbers were about a quarter too high, and absorption near the edge was often only half the measured."}, "notes": ["The onsets share the error of HSE06's gap. In our tests on 35 oxides of early transition metals to which it gave over 4 eV, HSE06's gap was always wider than the measured one, mostly an edge of absorption, by 1.0 eV on average.", "The remaining notes are on the crystal's structure and ground state.", "The gap in r²SCAN is typically 20 to 30% too narrow, by our tests."], "values": {"refractive_index_at_long_wavelengths": 1.97, "electronic_permittivity": 3.86, "refractive_index_at_589_nm": 2.01, "refractive_index_at_589_nm_by_polarisation": {"along a": 2.05, "along b": 2.0, "along c": 1.97}, "birefringence_at_long_wavelengths": 0.078, "birefringence_at_589_nm": 0.076, "abbe_number": 32, "onset_of_direct_absorption_at_1_per_μm_eV": 4.32, "onset_above_band_gap_eV": 0.16, "onset_of_direct_absorption_at_10_per_μm_eV": 5.65, "direct_absorption_at_589_nm_per_μm": 0, "efficiency_of_an_ideal_solar_cell_0.5_μm_thick_by_direct_absorption_percent": 0.0}, "structure": {"cell": {"a": 12.363, "b": 5.375, "c": 5.243}, "sites": [["Na", "4d", 0.0865, 0.0033, 0.25], ["Y", "4d", 0.3937, 0.0248, 0.25], ["Ti", "4d", 0.2366, 0.5089, 0.25], ["O", "4c", 0.2566, 0.25, 0], ["O", "4c", 0.7113, 0.25, 0], ["O", "4d", 0.0969, 0.5482, 0.25], ["O", "4d", 0.4355, 0.4305, 0.25]], "relaxed_in": "r²SCAN", "starting_structure": "a calculated one from the Materials Project"}, "ground_state": {"method": "r²SCAN", "program": "dft", "energy_above_hull_meV_per_atom": 21, "magnetic_order": "none"}, "notes_on_the_results": {"notes": ["Every transition is moved up by 1.19 eV, which makes the least direct gap 4.15 eV, as in HSE06. That is also its band gap.", "The transition across r²SCAN's least direct gap, at Γ, is weak: its Kane energy 2|p|²/m is 0.03 eV, as a mean over polarisations (0.00 along a, 0.00 along b and 0.10 along c). That is summed over the 2 transitions within about 0.03 eV of the lowest. The first transition at that point whose mean Kane energy is 1 eV or more lies 0.69 eV higher.", "Some polarisation reaches 1 per μm at 4.30 eV, and at 5.49 eV all of them do, a spread of 1.19 eV. By axis, it is first reached at 5.49 eV along a, 4.33 eV along b and 4.30 eV along c.", "Up to 11 eV, the mean ε₂, smoothed, has peaks of 5.0 at 7.5 eV, 5.3 at 8.7 eV and 5.8 at 9.8 eV."]}, "run_times": {"this_property": ["HSE06 single point with band energies (28 atoms, 36 k-points, bands at 4 k-points): 66 s on 16 vCPUs (AMD EPYC).", "r²SCAN single point with independent-particle optics, 2 runs (28 atoms, 60 k-points): 34 s (1 k-point for the optics, 83 empty bands) and 11 min (118 empty bands) on 4 vCPUs (AMD EPYC).", "Together these used 64 vCPU-minutes."]}}